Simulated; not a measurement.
{"formula": "RbLuO2", "space_group": "R-3m", "property": "point defect", "of": {"defect": "interstitial H"}, "method": {"name": "r²SCAN supercell at one k-point, searched from several starting structures in PBEsol, corrected for its size, and set against HSE06's band edges", "program": "VASP 6.6.1, with our DFT code for the band edges and the permittivity, and pydefect 0.10.1 for the correction", "known_error": "Hydrogen's levels were 0.07 eV from measured ones on average in eight semiconductors, though in wide gaps it came out deep where a shallow state is also seen; formation energies were 0.5 eV off for Schottky and Frenkel pairs, nearly all in halides, and a like calculation of neutral oxygen vacancies was 0.8 eV off."}, "notes": ["Charges from +1 to −1 were calculated, in a supercell of 48 atoms whose images lie 9.6 Å apart. There, at one mean-value k-point, away from Γ, VASP relaxed eleven defect structures with PBEsol, and then, with r²SCAN, the best at each charge that the defect held. A relaxation stops, often at its first step in the second functional, once it is predicted to gain under 4 meV more in the first or 8 meV in the second, and that gain is counted. One that runs out of steps may have up to 50 meV left. The size correction (after Kumagai and Oba) uses a static permittivity of 9.8 to 16.7 by axis.", "Only its likeliest places were calculated, so a lower one may have been missed. Only the nearest neighbours are listed, so longer bonds may be left out. HSE06 often makes so wide a gap too narrow, by a few tenths of an eV or, in the widest, by over 2 eV, so levels may lie further from one edge or both than is given, and one just inside the true gap may be missed. The edges' error also passes into the formation energies of charged states, and of those with a shallow or localised carrier.", "The remaining notes are on the crystal's structure and ground state.", "The gap in r²SCAN is typically 20 to 30% too narrow, by our tests."], "caution": "Some of these results are doubtful; see the notes after them.", "structure": {"cell": {"a": 3.4, "c": 19.464}, "sites": [["Rb", "3a", 0, 0, 0], ["Lu", "3b", 0, 0, 0.5], ["O", "6c", 0, 0, 0.2246]], "relaxed_in": "r²SCAN", "starting_structure": "a measured one from the Crystallography Open Database"}, "values": {"host_band_gap_eV": 5.02, "stable_charges": [1, -1], "transition_levels": [{"charges": "+1/-1", "above_valence_band_eV": 3.45, "below_conduction_band_eV": 1.57}], "formation_energy_with_fermi_level_at_valence_band_top_eV": {"+1": -1.17, "-1": 5.74}, "formation_energy_with_fermi_level_in_mid_gap_eV": 1.34, "growth_for_these_energies": {"favours_the_defect": "most", "chemical_potentials_from_elements_at_0_K_eV": {"H": -0.71}, "in_equilibrium_with": ["H₂ gas at 1000 K and 1 bar"]}}, "ground_state": {"method": "r²SCAN", "program": "our DFT code", "energy_above_hull_meV_per_atom": 0, "magnetic_order": "none"}, "notes_on_the_results": {"notes": ["Aligned by the mean electrostatic potential, HSE06's valence-band top lies 0.94 eV below r²SCAN's, and its conduction-band bottom 0.29 eV above r²SCAN's, whose gap is 3.78 eV with the supercell's settings. Unless it is said below, a deep level stays put while those edges move, so its depth changes by that edge's shift.", "The level (+1/−1) takes more than one electron at once (negative U), and there the charge 0 lies 0.51 eV higher with its electron self-trapped (and its self-interaction taken out).", "At a charge of +1, it has 1 O at 0.97 Å. At a charge of −1, it has 1 Lu at 1.99 Å, 3 Rb at 2.30 Å and 3 O at 2.42 Å.", "These further numbers aren't settled. The distortion that traps the electron costs 2.45 eV, so that its light would peak at 1.51 eV.", "With the Fermi level at the valence-band top, the formation energy is 2.79 eV at a charge of 0. By these runs that charge is never stable.", "H₂ is taken as no richer than at 1000 K and 1 bar, and all else is at 0 K. Steam and hydrogen's other gaseous compounds are counted only as solids at 0 K, so in a crystal that hydrogen reduces easily the true formation energy is higher. With the Fermi level less than 1.17 eV above the valence-band top its energy is below zero, so it would form until it had pushed the Fermi level back.", "Another form of this crystal is 2 meV per atom lower, so this one may be unstable to a distortion that this supercell can't hold."]}, "run_times": {"this_property": ["Our DFT code, r²SCAN single point (4 atoms, 196 k-points): 6 s on 4 vCPUs (Intel Xeon).", "Our DFT code, HSE06 single point with band energies (4 atoms, 100 k-points, bands at 1 k-point): 11 s on 16 vCPUs (Intel Xeon).", "Our DFT code, r²SCAN single point with band energies (4 atoms, 432 k-points, bands at 4 k-points): 5 s on 4 vCPUs (Intel Xeon).", "Our DFT code, r²SCAN DFPT Γ-point phonons, permittivity and Born charges with their ground state (4 atoms, 196 k-points, further k-points of its own for the field's response): 21 s on 4 vCPUs (AMD EPYC).", "pydefect, finite-size charge corrections, 15 runs: 1 to 4 s each on 4 vCPUs, summing to 31 s.", "Its runs, timed or not, include those on the perfect crystal, and any on an element, but not those behind its hull of competing phases."]}}